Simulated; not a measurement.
{"formula": "Li6Tl3In", "space_group": "P2_1/m", "property": "orbital make-up of the electronic states", "method": {"name": "r²SCAN, with Löwdin's projections of the states", "program": "our DFT code", "known_error": "In our tests on 61 crystals, our DFT code and VASP agreed within 0.05 eV on a centre and 1 point on a share nine times in ten, but another choice of orbitals often changes a share by 10 to 60% of itself, and typically moves a centre by 0.1 eV, or by 0.3 for an early metal's d and 0.7 for a metal's p."}, "notes": ["Our DFT code projects the states on free atoms' orbitals, made orthogonal by Löwdin's method, and our own script averages over energy, so counts and shares are approximate.", "A shell's centre is the mean energy of the middle 80% of its filled states, over all its element's atoms, and its marks are the means around their 10% and 90% points. Its count includes its share of the bonds, so a formally empty shell has one too.", "Energies are from the Fermi level, and states are counted down to −17 eV. A shell may have gaps between its marks, so its centre is a mean and needn't be a level. Weight in a distant band can pull a mark far out, and the centre too.", "Densities of states are of both spins, and are converged to about 5%, except beside narrow peaks and in dips. Those at the Fermi level are averaged over about 0.1 eV, so beside a steep edge they take in its tail.", "The rest of the states lies in shells that aren't named, such as most elements' outer s, or in no orbital, as between the atoms. Most metals' empty p shells aren't projected on, so their neighbours' counts and shares take in part of that weight.", "These states are calculated without spin–orbit coupling, which would split In 5p and Tl 6p."], "values": {"filled_shells": {"Tl 6s": {"electrons_per_atom": 1.5, "centre_eV": -6.51, "lower_mark_eV": -8.4, "upper_mark_eV": -3.0}, "Tl 6p": {"electrons_per_atom": 2.4, "centre_eV": -1.93, "lower_mark_eV": -6.1, "upper_mark_eV": -0.4}, "In 5s": {"electrons_per_atom": 1.4, "centre_eV": -5.28, "lower_mark_eV": -7.1, "upper_mark_eV": -2.0}, "In 5p": {"electrons_per_atom": 2.5, "centre_eV": -1.89, "lower_mark_eV": -5.3, "upper_mark_eV": -0.4}}, "states_at_the_fermi_level_per_eV_per_atom": 0.3, "mean_states_per_eV_per_atom_in_ranges_from_the_fermi_level": {"−1.5 to 0 eV": 0.34, "−0.3 to 0 eV": 0.32, "0 to 0.3 eV": 0.29, "0 to 1.5 eV": 0.28}, "shares_at_the_fermi_level_percent": {"Tl 6p": 60, "In 5p": 18, "Tl 6s": 7, "In 5s": 3, "the rest": 12}, "states_at_the_fermi_level_per_eV_per_atom_of_its_element": {"Tl 6s": 0.074, "Tl 6p": 0.59, "In 5s": 0.075, "In 5p": 0.54}}, "structure": {"cell": {"a": 8.323, "b": 4.761, "c": 10.167, "beta": 105.58}, "sites": [["Li", "2e", 0.047, 0.25, 0.401], ["Li", "2e", 0.2478, 0.25, 0.9932], ["Li", "2e", 0.3529, 0.25, 0.3029], ["Li", "2e", 0.4469, 0.25, 0.6091], ["Li", "2e", 0.655, 0.25, 0.2029], ["Li", "2e", 0.8499, 0.25, 0.8006], ["Tl", "2e", 0.1463, 0.25, 0.6922], ["Tl", "2e", 0.7324, 0.25, 0.507], ["Tl", "2e", 0.9579, 0.25, 0.101], ["In", "2e", 0.5566, 0.25, 0.9072]], "relaxed_in": "r²SCAN", "starting_structure": "a calculated one from the Alexandria database"}, "ground_state": {"method": "r²SCAN", "program": "our DFT code", "energy_above_hull_meV_per_atom": 18, "magnetic_order": "none"}, "notes_on_the_results": {"notes": ["Within 1.5 eV of the Fermi level the density of states, per eV and atom and averaged over about 0.1 eV, is highest (0.43) at the lower end of that range. Within 1.5 eV of the Fermi level it is lowest (0.24) at +0.60 eV."]}, "run_times": {"this_property": ["Our DFT code, r²SCAN single point with density of states (20 atoms, 160 k-points, 784-point k-mesh for the density of states): 2.0 min on 16 vCPUs (Intel Xeon)."]}}